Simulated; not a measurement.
{"formula": "ThB4", "space_group": "P4/mbm", "property": "Seebeck coefficient against doping and temperature", "of": {"carriers": "electrons"}, "method": {"name": "Boltzmann equation at a constant relaxation time, on HSE06's bands with spin–orbit coupling, as our own script fitted them to its levels and r²SCAN's", "program": "The DFT code and BoltzTraP2 26.3.1", "known_error": "In our tests on five undoped semimetals at 300 K, it had the wrong sign in two, and missed the measured coefficients by 8 to 79 μV/K, while it gave another, Fe₂VAl, a false gap of about 1 eV. In later tests with the DFT code on ScAs and WSi₂, whose bands overlap by over 1 eV, it had the right signs, and missed their small coefficients by up to 7 μV/K. Our only test on a doped crystal whose bands overlap by over 0.1 eV in r²SCAN was Cu₃SbSe₄, which is really a semiconductor, and there it missed measured coefficients by up to 370 μV/K."}, "notes": ["Each mass is that of one parabolic band with as many electrons and the same conductivity or Seebeck coefficient. Those are of the electrons alone, and count the undoped crystal's own among them. The Seebeck mass is null where no such band was found.", "The values without an axis are for grains of all orientations side by side.", "While one sign of carrier conducts, the coefficient depends on how the relaxation time changes with energy, and not on its length. The second set of values has scattering in proportion to the density of states, which in doped crystals missed measurements by more, nearly always falling short, and sometimes had the wrong sign. Among undoped semimetals it had the measured sign in CoSi, NbP, NbAs, TaAs and ScAs, but on r²SCAN's bands not in Fe₂VAl.", "Doping only moves the Fermi level in the static crystal's bands, which is crude at 10²¹ per cm³. Phonon drag and polarons are left out, and whether the crystal can be so doped or so heated isn't calculated."], "caution": "Some of these results are doubtful; see the notes after them.", "structure": {"cell": {"a": 7.26, "c": 4.122}, "sites": [["Th", "4g", 0.1853, 0.6853, 0], ["B", "4e", 0, 0, 0.2009], ["B", "4h", 0.4098, 0.9098, 0.5], ["B", "8j", 0.039, 0.1745, 0.5]], "relaxed_in": "r²SCAN", "starting_structure": "a measured one from the Crystallography Open Database"}, "values": {"seebeck_coefficient_microvolt_per_K": null}, "ground_state": {"method": "r²SCAN", "program": "dft", "energy_above_hull_meV_per_atom": 0, "magnetic_order": "none"}, "notes_on_the_results": {"notes": ["The interpolation misses further points by about 29 meV, which is more than our check allows. So the figures are only a guide, and aren't counted as this crystal's values.", "The bands are r²SCAN's, corrected by a fit to HSE06's own levels at 72 k-points. Near the edges the fit misses a point that is left out of it by about 12 meV, on average.", "The bands have an overlap of 2.01 eV, against an overlap of 1.59 eV in r²SCAN with spin–orbit coupling. A narrow gap or an overlap can change much with the method, and these results with it. HSE06 was made self-consistent on a thin k-mesh, which can widen a narrow gap by about 0.05 eV. HSE06 places f bands only roughly, so these results would be unreliable if the narrow f bands of Th lay near a band edge, which this calculation doesn't tell.", "Within 0.3 eV of their bottom, the conduction bands have minima at a point near k = (0, 0, 0.27) (2 valleys), at a point near k = (0.28, 0.28, 0.14) (8 valleys, 0.02 eV higher), at a point near k = (0.4, 0.3, 0.05) (16 valleys, 0.11 eV higher) and at a point near k = (0.5, 0.23, 0) (4 valleys, shared by 2 bands, 0.16 eV higher). Here k is in the reciprocal axes of the conventional cell. Valleys with a barrier of under 15 meV between them count as one.", "BoltzTraP2 interpolated the bands from 719 k-points that symmetry leaves distinct, and misses further points in and around the overlap by about 29 meV.", "If the real crystal has a gap, even HSE06 may leave it too narrow or closed, since the structure was relaxed without one, which can move the bonds that set it.", "The undoped crystal's own electrons and holes change the coefficient by 10 μV/K or more up to 10²¹ per cm³ at 300 K, up to 10²¹ at 600 K and up to 10²¹ at 900 K, and the second set's often at heavier doping and lower temperature too. Those values, of which some even have their sign reversed, hang on the overlap, and on giving electrons and holes the same relaxation time.", "The undoped values hang on the overlap, and the coefficient above all on the assumption that electrons and holes have the same relaxation time. At 600 K the two sets disagree even in its sign, so the bands alone don't settle it.", "No doping that was calculated gives the coefficient the carriers' own sign, so they have no power factor."]}, "run_times": {"this_property": ["r²SCAN+SOC single point with band energies, 11 runs (20 atoms, 224 k-points): from 12 s (bands at 7 k-points) to 67 s (bands at 125 k-points) on 16 vCPUs (AMD EPYC), summing to 7.2 min.", "Gaussian-process model of a hybrid's correction to the bands, 4 runs: 2 to 3 s each on 4 vCPUs (AMD EPYC), summing to 10 s.", "HSE06+SOC single point with band energies, 3 runs (20 atoms, 16 k-points, light settings): from 1.9 min (bands at 20 k-points) to 2.0 min (bands at 25 k-points) on 16 vCPUs (AMD EPYC), summing to 5.8 min.", "BoltzTraP2, band interpolation and Boltzmann transport (20 atoms, 14 bands, 719 irreducible k-points): 38 s on 4 vCPUs (AMD EPYC).", "BoltzTraP2, band interpolation and search for valleys (20 atoms, 14 bands, 719 irreducible k-points): 29 s on 4 vCPUs (AMD EPYC).", "Together these used 3.5 vCPU-hours."]}}